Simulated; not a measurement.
{"formula": "Ca3Al2Si3O12", "space_group": "Ia-3d", "property": "point defect", "of": {"defect": "interstitial H"}, "method": {"name": "r²SCAN supercell at one k-point, searched from several starting structures in PBEsol, corrected for its size, and set against HSE06's band edges", "program": "VASP 6.6.1, with our DFT code for the band edges and the permittivity, and pydefect 0.10.1 for the correction", "known_error": "Hydrogen's levels were 0.07 eV from measured ones on average in eight semiconductors, though in wide gaps it came out deep where a shallow state is also seen; formation energies were 0.5 eV off for Schottky and Frenkel pairs, nearly all in halides, and a like calculation of neutral oxygen vacancies was 0.8 eV off."}, "notes": ["Charges from +1 to −1 were calculated, in a supercell of 80 atoms whose images lie 10.3 Å apart. There, at one mean-value k-point, away from Γ, VASP relaxed nine defect structures with PBEsol, and then, with r²SCAN, the best at each charge that the defect held. A relaxation stops, often at its first step in the second functional, once it is predicted to gain under 4 meV more in the first or 8 meV in the second, and that gain is counted. One that runs out of steps may have up to 50 meV left. The size correction (after Kumagai and Oba) uses a static permittivity of 8.6.", "Only its likeliest places were calculated, so a lower one may have been missed. Only the nearest neighbours are listed, so longer bonds may be left out. HSE06 often makes so wide a gap too narrow, by a few tenths of an eV or, in the widest, by over 2 eV, so levels may lie further from one edge or both than is given, and one just inside the true gap may be missed. The edges' error also passes into the formation energies of charged states, and of those with a shallow or localised carrier.", "The remaining notes are on the crystal's structure and ground state.", "The gap in r²SCAN is typically 20 to 30% too narrow, by our tests."], "structure": {"cell": {"a": 11.846}, "sites": [["Ca", "24c", 0.125, 0, 0.25], ["Al", "16a", 0, 0, 0], ["Si", "24d", 0.375, 0, 0.25], ["O", "96h", 0.0383, 0.0451, 0.6512]], "relaxed_in": "r²SCAN", "starting_structure": "a measured one from the Crystallography Open Database"}, "values": {"host_band_gap_eV": 7.07, "stable_charges": [1, -1], "transition_levels": [{"charges": "+1/-1", "above_valence_band_eV": 4.66, "below_conduction_band_eV": 2.41}], "formation_energy_with_fermi_level_at_valence_band_top_eV": {"+1": -1.97, "-1": 7.35}, "formation_energy_with_fermi_level_in_mid_gap_eV": 1.56, "growth_for_these_energies": {"favours_the_defect": "most", "chemical_potentials_from_elements_at_0_K_eV": {"H": -0.71}, "in_equilibrium_with": ["H₂ gas at 1000 K and 1 bar"]}}, "ground_state": {"method": "r²SCAN", "program": "our DFT code", "energy_above_hull_meV_per_atom": 0, "magnetic_order": "none"}, "notes_on_the_results": {"notes": ["Aligned by the mean electrostatic potential, HSE06's valence-band top lies 0.86 eV below r²SCAN's, and its conduction-band bottom 0.33 eV above r²SCAN's, whose gap is 5.87 eV with the supercell's settings. Unless it is said below, a deep level stays put while those edges move, so its depth changes by that edge's shift.", "The level (+1/−1) takes more than one electron at once (negative U), and there the charge 0 lies 1.07 eV higher.", "At a charge of +1, it has 1 O at 1.09 Å. At a charge of −1, it has 3 Ca at 1.98 Å and 6 O at 2.29 Å.", "With the Fermi level at the valence-band top, the formation energy is 3.76 eV at a charge of 0. By these runs that charge is never stable.", "H₂ is taken as no richer than at 1000 K and 1 bar, and all else is at 0 K. Steam and hydrogen's other gaseous compounds are counted only as solids at 0 K, so in a crystal that hydrogen reduces easily the true formation energy is higher. With the Fermi level less than 1.97 eV above the valence-band top its energy is below zero, so it would form until it had pushed the Fermi level back."]}, "run_times": {"this_property": ["Our DFT code, r²SCAN single point (80 atoms, 3×3×3 k-mesh): 8 s on 16 vCPUs (AMD EPYC).", "Our DFT code, HSE06 single point (80 atoms, 2×2×2 k-mesh): 2.9 min on 16 vCPUs (AMD EPYC).", "Our DFT code, r²SCAN single point with band energies (80 atoms, 3×3×3 k-mesh, bands at 4 k-points): 12 s on 16 vCPUs (AMD EPYC).", "Our DFT code, r²SCAN DFPT Γ-point phonons, permittivity and Born charges with their ground state (80 atoms, 3×3×3 k-mesh, further k-points of its own for the field's response): 9.0 min on 16 vCPUs (Intel Xeon).", "pydefect, finite-size charge corrections, 9 runs: 2 s each on 4 vCPUs (AMD EPYC), summing to 18 s.", "Its runs, timed or not, include those on the perfect crystal, and any on an element, but not those behind its hull of competing phases."]}}